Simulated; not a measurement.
{"formula": "Sc2Ge2O7", "space_group": "C2/m", "property": "a calculation that gave no result", "of": {"calculation": "a search for hops in a learned potential", "settings": {"ion": "Sc", "by": "interstitial"}}, "method": {"name": "a search for hops in a learned potential, for the crystal as relaxed in r²SCAN", "program": "UPET 0.3.1, and the DFT code"}, "notes": ["The remaining notes are on the crystal's structure and ground state.", "The gap in r²SCAN is typically 20 to 30% too narrow, by our tests."], "structure": {"cell": {"a": 6.569, "b": 8.696, "c": 4.921, "beta": 102.68}, "sites": [["Sc", "4g", 0, 0.3093, 0], ["Ge", "4i", 0.2369, 0, 0.4039], ["O", "2c", 0, 0, 0.5], ["O", "4i", 0.4128, 0, 0.7296], ["O", "8j", 0.2382, 0.1669, 0.2046]], "relaxed_in": "r²SCAN", "starting_structure": "a calculated one from the Open Quantum Materials Database"}, "ground_state": {"method": "r²SCAN", "program": "dft", "energy_above_hull_meV_per_atom": 11, "magnetic_order": "none"}, "notes_on_the_results": {"notes": ["No barrier is given for interstitial Sc, since the search in the learned potential failed to reach the saddle of a hop that may decide the barrier, and a second search, in PET-OMat, gave no sound path either. So DFT had no sound path to calculate. The search ran in the learned potential PET-MAD, in a supercell of 55 atoms that repeats every 8.7 Å, with the crystal's lattice held. The interstitial and its saddles were then relaxed again in a cell of 275 atoms (16.2 Å), whose energies are given. The potential has no notion of charge. The interstitial is at (0.50, 0.23, 0.50), with 5 O at 2.12 to 2.31 Å, 2 more O at 2.51 to 2.54 Å and 4 Ge at 2.88 to 3.03 Å. Energies are counted from the interstitial's lowest form. The lowest hops are one in which 2 atoms move together, by 2.51 and 2.46 Å, with its saddle at 0.02 eV; one of 4.69 Å along b, at 1.11 eV (1.95 in the smaller cell). Of 11 candidate hops, 2 were followed to a saddle. As the potential relaxes them, without DFT, the hops that it followed to a saddle cross the crystal along c at 0.02 eV, which is at best an upper limit. That figure doesn't count as a value. Halfway along, and roughly relaxed by the potential in the smaller cell, one hop whose saddle wasn't reached lies at −0.04 eV (under the lowest form that was found). The search broke down there, so that is no result. Its band had its highest image at 4.61 eV when given up, which is no result either. Every barrier, place, length and energy here, but the perfect crystal's, comes from structures that the learned potential relaxed and DFT didn't. Fixed settings of the search for hops, unless a run says otherwise: BFGS relaxes the defect's forms to 0.015 eV/Å or for 150 steps, whichever comes first. Each hop is first relaxed halfway along, in up to 5 of the roomiest ways past the atoms in between. Only hops that may bear on a barrier, and a few more, get a band, by one of those ways. Another way gets one only if its middle lies below that band's top, so a lower way can be missed. A band starts with 5 to 9 images between its ends, and has springs of 1 eV/Å² and the improved tangent. FIRE moves it to 0.3 eV/Å or for 25 steps, and then, with its top image climbing and looser limits for the others, to 0.04 eV/Å or for 80 steps. A band that passes a resting place is split there. A top image that hasn't settled is then moved on its own, by BFGS. A hop is given up if its ends relax to other places, if over 0.12 eV/Å is left on its top image, or if an atom jumps over 2.2 Å between images. In a larger cell BFGS relaxes each form and saddle to 0.01 eV/Å or for 110 steps, with a saddle kept from moving along its band. Any band still running 120 minutes into the search is stopped, and so is any relaxation at 180 minutes. Within one search, any second potential only recalculates the energies, with no atom moved, and its figures aren't given here.", "The remaining notes are on the crystal's structure and ground state.", "The crystal lies 11 meV per atom above another structure of this formula, one from the Materials Project in space group Fd-3m."]}, "run_times": {"this_calculation": ["The learned potential PET-MAD, relaxations and nudged elastic bands for an interstitial's hops, then single points of the smaller cell in PET-OMat (56 atoms, at least 2 paths, minima and saddles relaxed again with 276 atoms): 50 min on 16 vCPUs (AMD EPYC).", "The learned potential PET-OMat, relaxations and nudged elastic bands for an interstitial's hops, unfinished (56 atoms): 77 s on 16 vCPUs (AMD EPYC).", "Together these used 14 vCPU-hours."]}}